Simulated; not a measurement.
{"formula": "ZnSnSbAs", "space_group": "Cc", "property": "point defect", "of": {"defect": "Pr on Zn's site"}, "method": {"name": "r²SCAN+rVV10 supercell at one k-point, searched from several starting structures in PBEsol, corrected for its size, and set against HSE06's band edges, with the 4f electrons of Pr held in the core, as many as Pr³⁺ has", "program": "VASP 6.6.1, with our DFT code for the band edges and the permittivity, and pydefect 0.10.1 for the correction", "known_error": "This sort of defect wasn't checked systematically, but donors' levels deeper than 0.1 eV were 0.4 eV from measured ones on average, and anion vacancies' 0.6 eV; any level at which the 4f shell of Pr gains or loses an electron is missing, and so is any charge that needs one; formation energies were 0.5 eV off for Schottky and Frenkel pairs, nearly all in halides, and a like calculation of neutral oxygen vacancies was 0.8 eV off."}, "notes": ["The 4f electrons of Pr are held in the core, so any band edge, level or trapping that they would bring is left out.", "The remaining notes are on the crystal's structure and ground state.", "The ground state's two gaps alone don't show whether spin–orbit coupling has inverted the bands.", "With spin–orbit coupling a gap in r²SCAN+rVV10 is usually too narrow, unless the bands are inverted, so it needn't be nearer the real one than the gap without."], "caution": "Some of these results are doubtful; see the notes after them.", "structure": {"cell": {"a": 8.575, "b": 8.574, "c": 7.418, "beta": 125.18}, "sites": [["Zn", "4a", 0, 0.1393, 0], ["Sn", "4a", 0.025, 0.3851, 0.5], ["Sb", "4a", 0.1249, 0.1114, 0.7507], ["As", "4a", 0.1498, 0.3632, 0.2494]], "relaxed_in": "r²SCAN+rVV10", "starting_structure": "a calculated one from the Open Quantum Materials Database"}, "values": {"host_band_gap_eV": 0.51, "stable_charges": [1, 0], "transition_levels": [{"charges": "+1/0", "above_valence_band_eV": 0.51, "below_conduction_band_eV": 0.0, "kind": "shallow donor"}], "formation_energy_with_fermi_level_at_valence_band_top_eV": {"+1": 2.16, "0": 2.67, "-1": 3.58}, "formation_energy_with_fermi_level_in_mid_gap_eV": 2.42, "growth_for_these_energies": {"favours_the_defect": "most", "chemical_potentials_from_elements_at_0_K_eV": {"Pr": -3.2, "Zn": -0.3}, "in_equilibrium_with": ["the phases into which the crystal would decompose, in its place", "solid ZnSnAs₂ from the Materials Project", "solid ZnSnSb₂ from the Materials Project", "solid PrAs from the Materials Project", "solid SnSb from the Materials Project"]}}, "ground_state": {"method": "r²SCAN+rVV10", "program": "our DFT code", "energy_above_hull_meV_per_atom": 12, "magnetic_order": "none"}, "notes_on_the_results": {"notes": ["Charges from +1 to −1 were calculated, in a supercell of 48 atoms whose images lie 11.3 Å apart. There, at one mean-value k-point, away from Γ, VASP relaxed 13 defect structures with PBEsol, and then, with r²SCAN+rVV10, the best at each charge that the defect held. A relaxation stops, often at its first step in the second functional, once it is predicted to gain under 4 meV more in the first or 8 meV in the second, and that gain is counted. One that runs out of steps may have up to 50 meV left. The size correction (after Kumagai and Oba) uses a static permittivity of 14.4 to 17.0 by axis, from our DFT code's perturbation theory with r²SCAN. That functional gives this crystal a direct gap of only 0.19 eV, so the permittivity is a rough one, from a coarse k-mesh that avoids the points of high symmetry.", "Aligned by the mean electrostatic potential, HSE06's valence-band top lies 0.14 eV below r²SCAN+rVV10's, and its conduction-band bottom 0.20 eV above r²SCAN+rVV10's, whose gap is 0.17 eV with the supercell's settings. These values leave out spin–orbit coupling, which narrows the ground state's gap by 0.11 eV. Unless it is said below, a deep level stays put while those edges move, so its depth changes by that edge's shift.", "The level (+1/0) is shallow: no deeper state of its electron was found by a search that began in PBEsol, and a hydrogen-like model with a calculated band mass of 0.054 free-electron masses binds it by under 0.01 eV. No negative state was found to be stable in the gap (though the crossing (+1/−1) lies only 0.20 eV inside the conduction band).", "At a charge of +1, it has 2 As at 2.83 Å, 2 Sb at 2.96 to 3.41 Å and 2 Sn at 3.37 to 3.44 Å, where Zn had 2 As at 2.46 Å and 2 Sb at 2.63 Å, and lies 1.2 Å off the site.", "At a charge of −1 it or the atoms near it can rearrange, but the best such structure that was found misses being stable by 0.39 eV where it comes nearest: it has 3 As at 2.89 to 3.32 Å, 2 Sn at 2.96 to 3.30 Å, 3 Sb at 3.02 to 3.55 Å and 1 Zn at 3.20 Å, where Zn had 2 As at 2.46 Å and 2 Sb at 2.63 Å (of which 1 Sb is now 3.88 Å away), and lies 2.0 Å off the site, and one As atom has moved 0.8 Å off its site, and one As and one Sb have formed a bond of 2.80 Å.", "These energies put the crystal 12 meV per atom above its competing phases of other formulas, which is within the functional's error, so it is taken as level with them, which narrows the chemical potentials' range or fixes them.", "With so narrow a gap in r²SCAN the bands are far from parabolic, so the band mass is rough, and so is a shallow level's depth. Only the nearest neighbours are listed, so longer bonds may be left out.", "The remaining notes are on the crystal's structure and ground state.", "In r²SCAN+rVV10, a gap as narrow as this crystal's is often half the real one, or less."]}, "run_times": {"this_property": ["Our DFT code, r²SCAN single point, 2 runs (8 atoms): 11 s (45 k-points) and 29 s (180 k-points) on 4 vCPUs (AMD EPYC).", "Our DFT code, r²SCAN single point with band energies (8 atoms, 5×5×5 k-mesh, bands at 194 k-points): 17 s on 16 vCPUs (AMD EPYC).", "Our DFT code, r²SCAN single point with band energies, 2 runs (8 atoms, 5×5×5 k-mesh): 19 s (bands at 5 k-points) and 26 s (bands at 20 k-points) on 4 vCPUs (AMD EPYC).", "Our DFT code, HSE06 single point with band energies, 2 runs (8 atoms, 75 k-points): 2.2 min (bands at 3 k-points) and 3.0 min (bands at 5 k-points) on 16 vCPUs (AMD EPYC).", "Our DFT code, r²SCAN single point with band energies (8 atoms, 75 k-points, bands at 4 k-points): 13 s on 4 vCPUs (AMD EPYC).", "Our DFT code, r²SCAN DFPT permittivity and Born charges with their ground state (8 atoms, 36 k-points): 1.9 min on 16 vCPUs (AMD EPYC).", "Our DFT code, r²SCAN DFPT Γ-point phonons with their ground state (8 atoms, 36 k-points): 28 s on 16 vCPUs (AMD EPYC).", "pydefect, finite-size charge corrections, 12 runs: 2 s each on 4 vCPUs (AMD EPYC), summing to 24 s.", "Its runs, timed or not, include those on the perfect crystal, and any on an element, but not those behind its hull of competing phases."]}}